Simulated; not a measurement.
{"formula": "MgAgAl", "space_group": "Pnma", "property": "optical response and colour of a metal", "method": {"name": "r²SCAN", "program": "dft", "known_error": "In our tests on 21 metals, its reflectance near 633 nm missed the measured one by 4 percentage points in the median, but by 19 to 28 in copper, TiN and AuAl₂, and in an earlier test by 38 in VN."}, "notes": ["The spectrum is that of independent particles, without local fields or spin–orbit coupling. The free electrons' damping isn't calculated, but taken as 0.1 eV. The transitions between bands are smeared by 0.1 eV, and their lifetimes, which would smooth peaks and dips, are left out.", "A reflectance is a flat surface's at normal incidence, and the colour is that of its mirror reflection in daylight. They and ε are means over polarisations. The film is free-standing and has that mean ε, and the sunlight is AM1.5G. The sphere is far smaller than the wavelength, and a value for a range is a mean over photon energy. The dip is the lowest clear local minimum from 390 to 750 nm, and its place is only rough.", "r²SCAN puts the filled d bands of Ag too high, so any transitions from them begin too low, in a true metal by some tenths of an eV.", "The lowest plasmon is taken as the first energy at which ε₁ rises through zero with an ε₂ under 2, or under 5 if that zero is sharp. The strongest peak of energy loss can lie far higher. Over 8 eV ε₁ often grazes zero, so the plasmon can be many eV wide, and another zero could have counted. Its energy hasn't been tested against measurement."], "values": {"unscreened_plasma_energy_of_free_electrons_eV": 5.83, "least_unscreened_plasma_energy_over_polarisations_eV": 5.38, "polarisation_of_plasmon_and_onset": "along a", "lowest_plasmon_eV": 10.63, "interband_onset_eV": null, "reflectance_percent": {"450 nm": 72, "550 nm": 64, "633 nm": 59, "650 nm": 58}, "permittivity_at_633_nm": {"ε1": -3.6, "ε2": 23}, "dip_in_reflectance": {"wavelength_nm": 680, "reflectance_percent": 57}, "interband_ε2": {"0.5 eV": 59, "0.75 eV": 61, "1 eV": 44, "1.25 eV": 31, "1.5 eV": 22, "2 eV": 23, "3 eV": 14, "5 eV": 2.2}, "plasmonic_quality_−ε1/ε2_at_633_nm": 0.16, "colour_CIELAB": {"L*": 84, "a*": -2, "b*": -7, "C*": 7}, "sunlight_absorbed_by_an_opaque_piece_percent": 30, "daylight_through_a_10_nm_film_percent": 15, "width_of_hyperbolic_range_eV": 0.0, "absorption_of_a_small_sphere_in_water_um2_per_um3": {"400 to 700 nm": 9.3, "700 to 1350 nm": 4.7}, "mean_interband_ε2_from_800_to_2500_nm": 43}, "structure": {"cell": {"a": 6.201, "b": 4.259, "c": 8.289}, "sites": [["Mg", "4c", 0.0511, 0.25, 0.1628], ["Ag", "4c", 0.2611, 0.25, 0.8397], ["Al", "4c", 0.1465, 0.25, 0.5314]], "relaxed_in": "r²SCAN", "starting_structure": "a calculated one from the Open Quantum Materials Database"}, "ground_state": {"method": "r²SCAN", "program": "dft", "energy_above_hull_meV_per_atom": 27, "magnetic_order": "none"}, "notes_on_the_results": {"notes": ["The free electrons' plasma energy is 5.83 eV (6.2 along a, 5.8 along b and 5.4 along c). The plasmon is given for light polarised along a, where the crystal conducts best. With the transitions between bands, the lowest plasmon lies at 10.63 eV, where that polarisation's ε₁ rises through zero and ε₂, with the free electrons' part, is 0.95.", "Up to 8 eV, the mean ε₂ of the transitions between bands has a local peak of 29 at 2.4 eV. For light polarised along a, the ε₂ of the transitions between bands is already over 1 at 0.3 eV, the lowest energy that is looked at, so no onset is given. A clear window, in which it stays under 1 just above the plasmon, is looked for only where the plasmon lies under 5 eV.", "At 633 nm, by axis, ε is −20 + 28i along a, 2.8 + 18i along b and 6.8 + 24i along c. Depending on the polarisation, it reflects 74% along a, 49% along b and 53% along c, a contrast of 25 points.", "Between 0.5 and 5 eV, a small sphere of it in water absorbs with its most prominent peak at 1.72 eV, where its cross-section for each volume is 9.3 μm² per μm³ and ε is −4.2 + 14i for the polarisation that absorbs most. By 5 eV that cross-section has risen further, to 189. The sphere's plasmon needs ε₁ near −3.5 and a small ε₂.", "From 1.66 eV to 2.33 eV, ε₁ is negative for one polarisation and positive for another. But to count as hyperbolic it has to be larger in size than ε₂ in both, and no such range is 0.05 eV wide. Within that stretch it comes nearest at 1.96 eV, where ε is −21 + 28i along a, 2.9 + 18i along b and 6.8 + 24i along c.", "The remaining notes are on the crystal's structure and ground state.", "The crystal lies 27 meV per atom above another structure of this formula, one from our own calculations in space group Cmcm."]}, "run_times": {"this_property": ["r²SCAN single point with independent-particle optics (12 atoms, 280 k-points, 140-point k-mesh for the optics, 131 bands, k·p interpolation between the k-points): 62 s on 4 vCPUs (AMD EPYC)."]}}